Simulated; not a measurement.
{"formula": "InNbO4", "space_group": "C2/m", "property": "surface energy and band edges", "of": {"face": "(0 1 0)", "termination": "InNbO4, with InNbO4 at 1.95 Å beneath it as cut"}, "method": {"name": "r²SCAN on a slab, with HSE06 for the band edges that are marked so", "program": "dft", "known_error": "In our tests on ten faces, ionisation energies were on average 0.4 eV off in HSE06 and 0.8 in r²SCAN, and up to 1.1 and 1.7 too low (MgO), and seven faces' affinities 0.3 and 0.4 eV off on average, and up to 0.9 and 1.2; the surface energy is untested."}, "notes": ["The band edges are the crystal's own, and leave out the face's states in the gap.", "The cut breaks 4.5 In–O (2.09 Å) and 4.5 Nb–O (2.00 Å) bonds per nm², for the two new faces together.", "The slab is bare and stoichiometric. A learned potential (PET-OMat) chose its cut and starting positions, from which r²SCAN relaxed it, with its middle held. A reconstruction may have been missed.", "The remaining notes are on the crystal's structure and ground state.", "In a wide-gap oxide of Ti, V, Nb, Ta, Mo or W, the gap in r²SCAN is typically 0 to 15% below the measured edge of absorption, by our tests."], "caution": "Some of these results are doubtful; see the notes after them.", "structure": {"cell": {"a": 13.252, "b": 3.89, "c": 6.967, "beta": 107.35}, "sites": [["In", "4i", 0.1942, 0, 0.2986], ["Nb", "4i", 0.0985, 0, 0.7177], ["O", "4i", 0.0502, 0, 0.3695], ["O", "4i", 0.1312, 0, 0.9877], ["O", "4i", 0.2468, 0, 0.6472], ["O", "4i", 0.3731, 0, 0.3051]], "relaxed_in": "r²SCAN", "starting_structure": "a calculated one from the Open Quantum Materials Database", "slab": {"atoms": 108, "thickness_A": 17.5, "surface_cell": {"a": 6.97, "b": 13.0, "gamma": 103.4}}}, "values": {"surface_energy_J_per_m2": 0.89, "ionisation_energy_eV": 7.04, "electron_affinity_eV": 3.05, "ionisation_energy_hse06_eV": 7.76, "electron_affinity_hse06_eV": 2.7, "gap_at_face_eV": 3.31, "filled_surface_states_above_valence_top_eV": 0.47, "empty_surface_states_below_conduction_bottom_eV": 0.22, "tensile_surface_stress_averaged_over_directions_N_per_m": 2.1, "outer_atoms_move_out_from_slab_middle_A": {"O": {"least": -0.07, "greatest": 0.32}, "Nb": -0.11, "In": 0.03}}, "ground_state": {"method": "r²SCAN", "program": "dft", "energy_above_hull_meV_per_atom": 45, "magnetic_order": "none"}, "notes_on_the_results": {"notes": ["The surface energy isn't converged with thickness: a thinner slab gives 0.82 J/m².", "The remaining notes are on the crystal's structure and ground state.", "The crystal lies 45 meV per atom above another structure of this formula, a measured one (COD 1524100) in space group P2/c."]}, "run_times": {"this_property": ["The learned potential PET-OMat, first guess at the structure, which DFT may not use (12 atoms): 8 s on 4 vCPUs (AMD EPYC).", "The learned potential PET-OMat, screening and relaxations of candidate slabs, 3 runs (at most 128 atoms): from 44 s (1 face) to 5.4 min (15 faces) on 16 vCPUs, summing to 7.4 min.", "r²SCAN relaxation in a fixed cell, 6 runs (cell with vacuum): from 16 s (36 atoms, 9 k-points, 6 steps) to 76 s (108 atoms, 6 k-points, 8 steps) on 16 vCPUs, summing to 3.9 min.", "r²SCAN single point, 7 runs: from 15 s (12 atoms, 63 k-points) to 56 s (72 atoms, 2 k-points, cell with vacuum) on 4 vCPUs (Intel Xeon), summing to 4.1 min.", "r²SCAN single point, 5 runs (cell with vacuum): from 15 s (36 atoms, 18 k-points) to 47 s (60 atoms, 9 k-points) on 16 vCPUs (Intel Xeon), summing to 2.1 min.", "r²SCAN single point with band energies, 3 runs (cell with vacuum): from 46 s (60 atoms, 9 k-points, bands at 20 k-points) to 96 s (108 atoms, 6 k-points, bands at 17 k-points) on 16 vCPUs (Intel Xeon), summing to 3.4 min.", "r²SCAN single point with band energies, 2 runs (12 atoms, bands at 1 k-point): 11 s (36 k-points) and 13 s (48 k-points) on 4 vCPUs (Intel Xeon).", "HSE06 single point with band energies (12 atoms, 36 k-points, bands at 5 k-points): 13 s on 16 vCPUs (AMD EPYC).", "HSE06 single point, 3 runs (cell with vacuum): from 43 s (24 atoms, 8 k-points) to 75 s (72 atoms, 2 k-points) on 16 vCPUs, summing to 3.0 min.", "Together these used 5.6 vCPU-hours.", "These runs were for 3 cuts of its faces together."]}}